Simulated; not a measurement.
{"fragment": "Cl", "formula": "Cl", "covered_by": "I*, 6 in the cell, or 5.1 a nm²", "face": "CoSi(100)", "about": "Part of a network of reactions for the thermal atomic layer deposition of CoSi on itself. The slab was cut from the crystal at rev-vdW-DF2's lattice (a = 4.419 Å), and is 7.5 Å thick, with its lowest 50% of atoms held and Co and Si outermost. In rev-vdW-DF2 it had the lowest surface energy, by only 1 to 3%, of 29 endings of 6 low-index faces that aren't polar, each in its smallest cell, at chemical potentials midway between those of the film's equilibria with its two neighbouring solids. In rev-vdW-DF2's tests of this slab with Cl, CO and an adatom, a finer k-mesh than the energies' moved an energy of adsorption by up to 0.008 eV (0.5%), a wider cell (where the site was the same) by 0.005 eV (0.3%), and more held layers by 0.01 eV (0.7%), where the percentages are of those energies' mean size. The clean slab has no moment in rev-vdW-DF2, but r²SCAN+rVV10 has a magnetic state that is 20 meV an atom lower, which isn't used.", "method": "Plane-wave PAW DFT in our DFT code. rev-vdW-DF2 made the structures and vibrations, from starts that learned potentials proposed, and r²SCAN+rVV10, optB88-vdW and RPBE are single points on those structures. optB88-vdW is close kin to rev-vdW-DF2, so their agreement shows little. RPBE has no dispersion, so it binds large fragments too weakly, to the slab and to each other. A star marks what is adsorbed. Energies are electronic, with no zero-point energy unless they say so. PET-MAD ran with D3 dispersion. The slab is Co48Si48, with its lowest 48 atoms held, in a cell of 1.17 nm² by 22.5 Å, with a dipole correction. Its k-mesh is 2×2 shifted for structures and 3×3 for energies, which are extrapolated from a Gaussian smearing of 0.2 eV. Each energy had a search for lower electronic states. rev-vdW-DF2's also tested for a magnet, and the other methods have spin only where it found one. In a bond or a structure the slab's atoms are marked (s) and the layer's (l), and z is from the slab's highest atom under the layer alone. Atoms count as bonded within 1.22 times the sum of their covalent radii plus 0.1 Å, and hollows of different stacking aren't told apart. Wavenumbers are with the slab held still, so by the reduced mass the stretch of a bond to one of its atoms is too low, by up to about half where that atom is much the lighter. The layer is held still too, so the stretch of a heavy atom's bond to one of its light atoms can be several times too low. The layer's copies are spectators, and whatever the equation names is added to them. Every structure has that same count, which stay whole on the slab but are arranged anew, and its energy is taken against the layer alone, as its own search arranged it, which needn't be the lowest way. What is added can squeeze the spectators into the rest of a small cell, which can cost more than on a wide face at this coverage. Only a metal atom that is added, bare or in a complex, may bond to spectators, and not if one of its ligands is their like. Any other bond to one counts as another species, and so as another step. Whether such a layer would form, or last at a process's temperature, isn't tested here.", "the_layer_alone_in_rev-vdW-DF2": {"copies_by_their_bonds": {"I to 1 Co and 1 Si": 6}}, "known_errors": ["Against 9 binding energies of H, O and small molecules on Ru, Rh and Ir, derived from measurements, the mean absolute error was 0.33 eV (29% of the mean size) in rev-vdW-DF2, 0.49 (43%) in r²SCAN+rVV10, 0.33 (29%) in optB88-vdW and 0.29 (25%) in RPBE. In rev-vdW-DF2, all of them were too strong. RPBE's error is mostly that of NH₃ and two alkanes, which it binds too weakly or not at all. In rev-vdW-DF2, 7 differences between them of over 0.2 eV (0.61 on average) were 25% off, and 100% had the right sign. So rev-vdW-DF2 missed our pass mark (0.2 eV and 25%, with differences under 50% off and 85% right in sign). Trends between faces are barely tested. No measured case had a halogen, a precursor or a large ligand, or was on Mo or a compound.", "That check is of clean faces. Among spectators only two values were checked, water's binding among O on Ru and CO's barrier to burning among O on Rh (with 0.44 of a layer, against the measured 0.5), and the mean absolute error was 0.18 eV (20% of the mean size) in rev-vdW-DF2, 0.33 (37%) in r²SCAN+rVV10, 0.18 (21%) in optB88-vdW and 0.27 (30%) in RPBE. These are too few for a pass.", "A lower arrangement may exist. A fragment that is no step's reactant has seldom had such a start.", "Of 161 random states and tops on covered faces, a search twice as long from another seed found one lower by over 0.1 eV for 29 (18%), by 1.12 eV at most, and only a higher one for 25. It found one for 1 of the 2 that had none.", "In 14 random cases with no spin in the narrower cells, VASP's r²SCAN+rVV10 gave the saddles' heights over their two ends within 0.008 eV of this program's on average (1.0% of their mean size), and 0.04 eV at worst."], "search": "The learned potential PET-MAD relaxed 68 starts, and then 32 changes to the lowest. Some were set aside, as it bonded to a spectator (12 starts). Another learned potential relaxed the lowest again. DFT relaxed 5 of the proposed structures.", "reaction": "Cl(g) → Cl*", "its_energy_eV": {"covered": {"rev-vdW-DF2": -2.41, "r²SCAN+rVV10": -2.35, "optB88-vdW": -2.44, "RPBE": -1.71, "range": "0.73 eV, 33% of their mean size (0.09 eV without RPBE)", "signs": "agree"}, "clean": {"rev-vdW-DF2": -3.45, "r²SCAN+rVV10": -3.55, "optB88-vdW": -3.41, "RPBE": -3.01}}, "rise_from_the_clean_face_eV": {"rev-vdW-DF2": 1.04, "r²SCAN+rVV10": 1.2, "optB88-vdW": 0.97, "RPBE": 1.3, "range": "0.33 eV, 29% of their mean size (0.23 eV without RPBE)", "signs": "agree"}, "in_rev-vdW-DF2": {"bonded": "Cl to 1 Si", "bonded_on_the_clean_face": "Cl to 1 Co and 1 Si", "bonds_to_the_slab_Å": {"Cl1–Si(s)": [2.12]}, "bader_charge_e": -0.73, "work_function_eV": {"the_layer_alone": 5.25, "with_it": 5.36}, "to_the_nearest_spectators_Å": ["Cl1–I(l) 3.49", "Cl1–I(l) 3.52", "Cl1–I(l) 3.73"], "structure_Å": "Cl1 0.00 0.00 2.19; Si(s) 0.57 0.46 0.20; I(l) -1.28 3.24 2.28; I(l) 3.16 -1.54 2.30; I(l) -1.31 -3.49 2.31"}, "run_times": ["a search for a fragment's layers with the learned potential PET-MAD (108 atoms): 1,968 s on 16 vCPUs (AMD EPYC).", "anneals by molecular dynamics, and relaxations with a learned potential, and not DFT (102 atoms): 133 s on one shared H100.", "relaxations with a learned potential, and not DFT, 2 runs (102 to 103 atoms): 1 to 2 s each on one shared H100.", "rev-vdW-DF2 relaxation of a slab in our DFT code, 10 runs (102 to 103 atoms): 72 to 254 s each on 16 vCPUs (AMD EPYC, Intel Xeon).", "rev-vdW-DF2 single point on a slab in our DFT code, with a search for lower electronic states, 4 runs (102 to 103 atoms): 55 to 839 s each on 16 vCPUs (AMD EPYC, Intel Xeon).", "a search for a fragment's poses with the learned potential PET-MAD (97 atoms): 96 s on 16 vCPUs (AMD EPYC).", "a search for a fragment's poses among spectators with the learned potential PET-MAD (103 atoms): 219 s on 16 vCPUs (Intel Xeon).", "r²SCAN+rVV10 single point on a slab in our DFT code, with a search for lower electronic states, 2 runs (102 to 103 atoms): 143 to 220 s each on 16 vCPUs (AMD EPYC).", "optB88-vdW single point on a slab in our DFT code, with a search for lower electronic states, 2 runs (102 to 103 atoms): 56 to 61 s each on 16 vCPUs (AMD EPYC, Intel Xeon).", "RPBE single point on a slab in our DFT code, with a search for lower electronic states, 2 runs (102 to 103 atoms): 47 to 61 s each on 16 vCPUs (AMD EPYC).", "rev-vdW-DF2 force constants of an adsorbate by finite differences in our DFT code (103 atoms): 89 s on 16 vCPUs (AMD EPYC)."]}